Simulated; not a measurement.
{"formula": "ScPuBr5", "space_group": "P2_1/m", "property": "Bader charges", "method": {"name": "r²SCAN+rVV10, with Bader's analysis of the density", "program": "our DFT code", "known_error": "In our tests on over 100 crystals, our DFT code's and VASP's mean charges of an element differed by 0.01 e in the median, and by about 0.3 e at most, in perchlorates, where our DFT code's match a calculation with all the electrons."}, "notes": ["A Bader charge is not an oxidation state: in a salt it's usually smaller, and in an alloy it also counts how the atoms share the space.", "Our own script averages the atoms' charges, and gives any maximum of the density on a bond between two like atoms of a non-metal or metalloid to those atoms.", "The values leave out spin–orbit coupling.", "The remaining notes are on the crystal's structure and ground state.", "A partly filled 5f shell has several states in r²SCAN, and a calculation can end in one that is up to 0.1 eV per atom above the lowest, with another gap and another ranking of the magnetic orders.", "r²SCAN puts the filled 5f levels of plutonium too high and the empty ones too low, so the real gap may be much wider than r²SCAN's, as it was by 1.5 to 2 eV in our tests of three dioxides.", "The ground state's two gaps alone don't show whether spin–orbit coupling has inverted the bands.", "r²SCAN+rVV10 can choose the wrong magnetic order, or give one to a crystal that really has none."], "caution": "The crystal's structure or ground state is in some doubt; see the notes after the results.", "values": {"mean_charges_e": {"Sc": 1.8, "Pu": 1.65, "Br": -0.69}, "mean_basin_volumes_Å3": {"Sc": 11.5, "Pu": 21.8, "Br": 32.6}}, "structure": {"cell": {"a": 7.658, "b": 3.944, "c": 13.074, "beta": 89.15}, "sites": [["Sc", "2e", 0.0789, 0.25, 0.1499], ["Pu", "2e", 0.5637, 0.25, 0.6602], ["Br", "2e", 0.1464, 0.25, 0.7895], ["Br", "2e", 0.1411, 0.25, 0.3582], ["Br", "2e", 0.4436, 0.25, 0.1674], ["Br", "2e", 0.6759, 0.25, 0.4332], ["Br", "2e", 0.8161, 0.25, 0.9845]], "relaxed_in": "r²SCAN+rVV10", "starting_structure": "a calculated one from the Alexandria database"}, "ground_state": {"method": "r²SCAN+rVV10", "program": "our DFT code", "energy_above_hull_meV_per_atom": 29, "magnetic_order": "ferromagnetic", "kind_of_order_is_decided_in_this_method": false}, "notes_on_the_results": {"notes": ["The remaining notes are on the crystal's structure and ground state.", "The crystal's strongest bonds, judged by their lengths, formed layers before its relaxation, and now form a three-dimensional network.", "The ground state's moments on plutonium are the spins alone, without the orbital moments that spin–orbit coupling brings. The real moments on plutonium, and their order, may be quite different, or they may vanish.", "The magnetic order is undecided, since the lowest states are too close to rank with confidence."]}, "run_times": {"this_property": ["Our DFT code, r²SCAN+rVV10 single point with Bader charges (14 atoms, 100 k-points, spin-polarised): 2.2 min on 16 vCPUs (Intel Xeon)."]}}